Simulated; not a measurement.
{"formula": "Zr2Pd9In", "space_group": "P4/mmm", "property": "orbital make-up of the electronic states", "method": {"name": "r²SCAN, with Löwdin's projections of the states", "program": "our DFT code", "known_error": "In our tests on 61 crystals, our DFT code and VASP agreed within 0.05 eV on a centre and 1 point on a share nine times in ten, but another choice of orbitals often changes a share by 10 to 60% of itself, and typically moves a centre by 0.1 eV, or by 0.3 for an early metal's d and 0.7 for a metal's p."}, "notes": ["Our DFT code projects the states on free atoms' orbitals, made orthogonal by Löwdin's method, and our own script averages over energy, so counts and shares are approximate.", "A shell's centre is the mean energy of the middle 80% of its filled states, over all its element's atoms, and its marks are the means around their 10% and 90% points. Its count includes its share of the bonds, so a formally empty shell has one too.", "Energies are from the Fermi level, and states are counted down to −12 eV, or −17 for Zr 4d, In 5s and In 5p. A shell may have gaps between its marks, so its centre is a mean and needn't be a level. Weight in a distant band can pull a mark far out, and the centre too.", "Densities of states are of both spins, and are converged to about 5%, except beside narrow peaks and in dips. Those at the Fermi level are averaged over about 0.1 eV, so beside a steep edge they take in its tail.", "The rest of the states lies in shells that aren't named, such as most elements' outer s, or in no orbital, as between the atoms. Most metals' empty p shells aren't projected on, so their neighbours' counts and shares take in part of that weight.", "These states are calculated without spin–orbit coupling, which would split In 5p."], "values": {"filled_shells": {"Zr 4d": {"electrons_per_atom": 2.8, "centre_eV": -3.15, "lower_mark_eV": -5.1, "upper_mark_eV": -0.7}, "Pd 4d": {"electrons_per_atom": 9.3, "centre_eV": -3.0, "lower_mark_eV": -4.8, "upper_mark_eV": -1.2}, "In 5s": {"electrons_per_atom": 1.2, "centre_eV": -5.66, "lower_mark_eV": -7.9, "upper_mark_eV": -0.9}, "In 5p": {"electrons_per_atom": 1.9, "centre_eV": -3.79, "lower_mark_eV": -5.7, "upper_mark_eV": -1.1}}, "states_at_the_fermi_level_per_eV_per_atom": 0.21, "mean_states_per_eV_per_atom_in_ranges_from_the_fermi_level": {"−1.5 to 0 eV": 0.84, "−0.3 to 0 eV": 0.28, "0 to 0.3 eV": 0.13, "0 to 1.5 eV": 0.34}, "shares_at_the_fermi_level_percent": {"Zr 4d": 28, "Pd 4d": 24, "In 5p": 9, "In 5s": 3, "the rest": 37}, "states_at_the_fermi_level_per_eV_per_atom_of_its_element": {"Zr 4d": 0.34, "Pd 4d": 0.066, "In 5s": 0.067, "In 5p": 0.22}}, "structure": {"cell": {"a": 3.999, "c": 11.997}, "sites": [["Zr", "2g", 0, 0, 0.3301], ["Pd", "1c", 0.5, 0.5, 0], ["Pd", "2e", 0, 0.5, 0.5], ["Pd", "2h", 0.5, 0.5, 0.3343], ["Pd", "4i", 0, 0.5, 0.1697], ["In", "1a", 0, 0, 0]], "relaxed_in": "r²SCAN", "starting_structure": "a calculated one from the Alexandria database"}, "ground_state": {"method": "r²SCAN", "program": "our DFT code", "energy_above_hull_meV_per_atom": 0, "magnetic_order": "none"}, "notes_on_the_results": {"notes": ["Within 1.5 eV of the Fermi level the density of states, per eV and atom and averaged over about 0.1 eV, is highest (1.57) at the upper end of that range. Within 1.5 eV of the Fermi level it is lowest (0.082) at +0.35 eV."]}, "run_times": {"this_property": ["Our DFT code, r²SCAN single point with density of states (12 atoms, 243 k-points, 1,734-point k-mesh for the density of states): 23 s on 16 vCPUs (AMD EPYC)."]}}